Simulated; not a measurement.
{"title": "The binding of Ti–C pairs in Ir", "host": {"structure": "face-centred cubic", "space_group": "Fm-3m (225)", "sites_in_the_supercell": 108, "its_shortest_side_Å": 11.6}, "method": "Plane-wave PAW DFT in VASP 6.6.1, at 0 K and with no zero-point energy, in one periodic supercell of the ideal crystal. The learned potential PET-MAD proposed starts, and r²SCAN relaxed them. PBEsol and RPBE are single points on those structures, scaled to each one's own volume, and might themselves prefer others. All three share r²SCAN's corrections for a denser k-mesh and for elastic images. Relaxations were at a fixed lattice, at 420 eV on a 2×2×2 shifted mesh. The pairs' began shaken, and any symmetry that they nearly ended with was then made exact. The guests' values are from final single points at 500 eV, on a 4×4×4 shifted mesh, with Gaussian smearing of 0.2 eV extrapolated to none. The denser mesh is 6×6×6 shifted, with r²SCAN's density held, so VASP warns of its stress and forces, which aren't used. The potential relaxed 33 placings of the pair, and r²SCAN 3 of those: the nearest few, and the potential's lowest. So a lower form, or a bound one further apart, can have been missed. Sites are compared without the correction for images, with a replaced atom going to the bulk. Alone, Ti was first relaxed without spin, and then given a starting moment in the final point. No lone moment over 0.15 μB lasted, and the pairs ran without spin. A run with spin began with a few cycles of PBEsol+U, which aren't meant to converge, so that its moments started full. No value has a U.", "definitions": "A binding energy is the total energy of the two lone guests' cells, less that of the pair's cell and the perfect one, so it's positive where they attract. It's corrected for each cell's elastic energy with its periodic images, by point dipoles in an anisotropic continuum, from r²SCAN's stresses and stiffness in all three methods. Each guest is on the site that r²SCAN found lowest for it alone, of those listed as tried, and may shift in a pair. Only the lowest place of each sort is given, and another, such as a second kind of void, can lie within 0.03 eV. The host lacks only the atoms that the guests replace. No further vacancy, antisite or third guest takes part, and nothing precipitates, though any of those may lie far lower. Spins are collinear, with no spin–orbit coupling. A relaxation volume is that by which the free crystal would swell, and a moment is that in the atom's own sphere. A guest's neighbours are the host's atoms up to 0.35 Å beyond its nearest. A lone guest's offset of under 0.1 Å from its site may only be left from a shaken start.", "lab_check": "Pairs of a substitutional and an interstitial guest missed our mark against measurements. For O with Ti, V and Ta in Nb, r²SCAN binds too weakly by 0.19, 0.14 and 0.24 eV (27, 25 and 80%), so its mean error is 37% of their mean binding, where the mark was 30%. The signs and the order are right. Those measurements (Lauf and Altstetter, Acta Metall. 27, 1979) rest on a model of trapping in alloys of a few per cent. No other host, and no interstitial but O, was checked.", "known_errors": "The cell's size is probably the largest error. Going from 108 to 256 atoms moved r²SCAN's binding energy of the closest pair by 0.004 eV (2%) for Al–Al in Cu and 0.005 (10%) for Cu–Cu in Al, but by 0.08 (48%) for Ti–O in Al, whose greatest fell by 0.06 (60%). So one of under about 0.1 eV may be the cell's, even where the methods agree. Relaxing at the coarser settings can leave 0.02 eV, which is 20% of a weak binding of 0.1 eV. In five cases, denser meshes moved r²SCAN's by up to 0.024 eV (at most 14% of a case's largest), and the other two methods', with the shared correction, by up to 0.04 (at most 42%). In two, a higher cutoff with harder datasets moved them by up to 0.008 eV (5%). Those tests moved a lone guest's relaxation volume by up to 1.3 Å³ (20%). A harder search with the same potential, from another seed, found no lower pair in 6 of 6 cases. All these tests were in Al or Cu, but for one of the self-consistent mesh in Mo. Halving the smearing moves a binding energy by 0.005 eV on average (5% of a weak one), and by up to 0.025. No second code has repeated these values.", "host's_volume_per_atom_Å³": {"r²SCAN": 14.3, "PBEsol": 14.09, "RPBE": 14.69}, "lone_guests_in_r²SCAN": {"Ti": {"site": "in place of Ir", "neighbours_Å": "12 Ir at 2.71", "off_its_site_Å": 0.0, "Bader_charge": 1.58, "moment_μB": 0.0, "relaxation_volume_Å³": 0.2, "principal_elastic_dipoles_eV": [0.6, 0.6, 0.6]}, "C": {"site": "between the sites", "other_sites_tried_eV_above_it": {"off-centre in a vacancy of Ir": 0.56}, "neighbours_Å": "6 Ir at 2.03", "Bader_charge": -0.61, "relaxation_volume_Å³": 8.3, "principal_elastic_dipoles_eV": [19.7, 19.7, 19.7]}}, "pairs": [{"distance_Å": 2.14, "binding_energy_eV": {"r²SCAN": 0.311, "PBEsol": 0.31, "RPBE": 0.275}, "of_which_the_corrections_eV": {"for_images": 0.0, "to_the_densest_mesh": 0.006}, "r²SCAN": {"shared_neighbours": 4, "change_in_relaxation_volume_Å³": -0.4, "host's_largest_move_Å": 0.13, "Ti": {"neighbours_Å": "4 Ir at 2.63, 4 Ir at 2.73, 4 Ir at 2.87", "off_its_site_Å": 0.13, "Bader_charge": 1.58}, "C": {"neighbours_Å": "1 Ir at 1.98, 4 Ir at 2.02", "Bader_charge": -0.74}}}, {"distance_Å": 3.39, "binding_energy_eV": {"r²SCAN": 0.147, "PBEsol": 0.147, "RPBE": 0.144}, "of_which_the_corrections_eV": {"for_images": 0.002, "to_the_densest_mesh": 0.012}, "r²SCAN": {"shared_neighbours": 3, "change_in_relaxation_volume_Å³": 0.0, "host's_largest_move_Å": 0.11, "Ti": {"neighbours_Å": "3 Ir at 2.68, 6 Ir at 2.72, 3 Ir at 2.74", "off_its_site_Å": 0.05, "Bader_charge": 1.58}, "C": {"neighbours_Å": "6 Ir at 2.03", "Bader_charge": -0.61}}}, {"distance_Å": 4.31, "binding_energy_eV": {"r²SCAN": 0.109, "PBEsol": 0.097, "RPBE": 0.093}, "of_which_the_corrections_eV": {"for_images": 0.001, "to_the_densest_mesh": 0.004}, "r²SCAN": {"shared_neighbours": 1, "change_in_relaxation_volume_Å³": -0.1, "host's_largest_move_Å": 0.12, "Ti": {"neighbours_Å": "1 Ir at 2.65, 2 Ir at 2.70, 6 Ir at 2.71, 3 Ir at 2.72", "off_its_site_Å": 0.01, "Bader_charge": 1.58}, "C": {"neighbours_Å": "4 Ir at 2.03, 1 Ir at 2.04, 1 Ir at 2.05", "Bader_charge": -0.61}}}], "greatest_binding_energy_of_these_eV": {"r²SCAN": 0.311, "PBEsol": 0.31, "RPBE": 0.275}, "the_methods'_agreement": {"the_closest_form": "attracts in r²SCAN, PBEsol and RPBE", "each_method's_lowest_form": "attracts in r²SCAN, PBEsol and RPBE", "methods_that_prefer_another_form_than_r²SCAN's_by_over_0.02_eV": "none"}, "pairing_constant": {"about": "The number of pairs over the product of the lone guests' numbers, all three counted per host atom, in a dilute solution at equilibrium. It's summed over the listed forms that bind, each by its number of orientations, and has no vibrational or magnetic entropy, so it's good only to an order of magnitude at best. It's less sure where a lone guest rattles on its site, as F does in Cu, whose 24 orientations could as well count as one. The guests may not move fast enough to reach it.", "log10_at_100_°C": {"r²SCAN": 5.0, "PBEsol": 5.0, "RPBE": 4.5}, "log10_at_400_°C": {"r²SCAN": 3.2, "PBEsol": 3.2, "RPBE": 3.0}}, "atoms_near_r²SCAN's_lowest_pair_Å": "Ti 0.00 0.00 0.00; C 0.00 0.00 2.14; Ir 0.00 0.00 4.11; Ir -2.02 0.00 2.04; Ir 0.00 2.02 2.04; Ir 2.02 0.00 2.04; Ir 0.00 -2.02 2.04; Ir -1.92 0.00 -1.80; Ir 0.00 1.92 -1.80; Ir 1.92 0.00 -1.80; Ir 0.00 -1.92 -1.80; Ir -1.93 1.93 0.10; Ir 1.93 1.93 0.10; Ir -1.93 -1.93 0.10; Ir 1.93 -1.93 0.10; Ir -1.95 1.95 4.00; Ir 1.95 1.95 4.00; Ir -1.95 -1.95 4.00; Ir 1.95 -1.95 4.00", "doubts": ["Some of these results are doubtful; see the notes after them."], "notes_on_the_results": {"doubts": ["r²SCAN's binding energy is still +0.11 eV in the farthest form, so further shells, and the guests' periodic images, may matter too."]}, "run_times": ["a reference's energy against its size, by r²SCAN in VASP (1 atoms): 72 s on 32 vCPUs (AMD EPYC).", "a reference's energy against its size, by PBEsol in VASP (1 atoms): 39 s on 32 vCPUs (AMD EPYC).", "a reference's energy against its size, by RPBE in VASP (1 atoms): 39 s on 32 vCPUs (AMD EPYC).", "a relaxation by r²SCAN at the quick settings, in VASP, 9 runs (108 to 109 atoms): 676 to 2,013 s each on 32 vCPUs (AMD EPYC, Intel Xeon).", "the strained host, for its stiffness, by r²SCAN in VASP, 6 runs (1 atoms): 313 to 358 s each on 32 vCPUs (AMD EPYC, Intel Xeon).", "tests of the perfect cell for a distortion and a moment, by r²SCAN in VASP (108 atoms): 4,508 s on 32 vCPUs (AMD EPYC).", "a single point by r²SCAN at the final settings, and on a denser mesh with its density held, in VASP, 7 runs (108 to 109 atoms): 1,880 to 12,707 s each on 32 vCPUs (AMD EPYC, Intel Xeon).", "a search with the learned potential PET-MAD, 6 runs: 23 to 146 s each on 8 vCPUs (AMD EPYC, Intel Xeon).", "a single point by PBEsol at the final settings, in VASP, 6 runs (108 to 109 atoms): 328 to 1,873 s each on 32 vCPUs (AMD EPYC, Intel Xeon).", "a single point by RPBE at the final settings, in VASP, 6 runs (108 to 109 atoms): 547 to 2,458 s each on 32 vCPUs (AMD EPYC, Intel Xeon)."]}